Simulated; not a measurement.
{"formula": "Sr2ZnInO5", "space_group": "Cmc2_1", "property": "a calculation that gave no result", "of": {"calculation": "a fit to the energies of spin orders", "settings": {"transition": "Curie"}}, "method": {"name": "a fit to the energies of spin orders, for the crystal as relaxed in r²SCAN", "program": "The DFT code for the ground state"}, "notes": ["The remaining notes are on the crystal's structure and ground state.", "Where the moments lie on non-metals, the gap in r²SCAN can be far narrower than a hybrid functional's.", "r²SCAN can choose the wrong magnetic order, or give one to a crystal that really has none."], "caution": "Some of these results are doubtful; see the notes after them.", "structure": {"cell": {"a": 3.423, "b": 13.757, "c": 10.379}, "sites": [["Sr", "4a", 0, 0.1191, 0], ["Sr", "4a", 0, 0.1303, 0.3854], ["Zn", "4a", 0, 0.4903, 0.2047], ["In", "4a", 0, 0.2006, 0.6751], ["O", "4a", 0, 0.0445, 0.6332], ["O", "4a", 0, 0.295, 0.0377], ["O", "4a", 0, 0.3202, 0.3162], ["O", "4a", 0, 0.3569, 0.6946], ["O", "4a", 0, 0.4873, 0.3944]], "relaxed_in": "r²SCAN", "starting_structure": "a calculated one from the Alexandria database"}, "ground_state": {"method": "r²SCAN", "program": "dft", "energy_above_hull_meV_per_atom": 97, "magnetic_order": "ferromagnetic", "kind_of_order_is_decided_in_this_method": false}, "notes_on_the_results": {"notes": ["Those differ slightly, which adds to the error of any difference between the runs, and can by itself fail a check.", "The calculation in r²SCAN gave no ordering temperature. The couplings were to be fitted to the energies of collinear orders. 13 runs were made, in cells of up to 36 atoms, of which 6 are left out, for moments that changed their sizes or directions. The k-meshes have 48 to 96 points. That leaves too few to fix the couplings, so there are no values. Spins that turn over or change size with their order don't follow a Heisenberg model.", "The remaining notes are on the crystal's structure and ground state.", "The magnetic order is undecided, since the lowest states are too close to rank with confidence.", "The gap depends on the order: in r²SCAN and on the same k-points, another state, with opposed spins and no net moment, has a gap that is 0.16 eV wider."]}, "run_times": {"this_calculation": ["r²SCAN single point (18 atoms, 96 k-points, spin-polarised): 2.9 min on 4 vCPUs (Intel Xeon).", "r²SCAN single point, 5 runs (spin-polarised): from 29 s to 3.2 min (both of those: 36 atoms, 48 k-points) on 16 vCPUs, summing to 8.6 min.", "r²SCAN single point, 6 runs (spin-polarised): from 17 s (36 atoms, 48 k-points) to 59 s (36 atoms, 60 k-points) on 16 vCPUs, summing to 3.7 min.", "r²SCAN single point (18 atoms, 96 k-points, spin-polarised): 60 s on 4 vCPUs (Intel Xeon).", "Together these used 3.5 vCPU-hours."]}}